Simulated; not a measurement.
{"formula": "NaMgAsTe3", "space_group": "P2_1/m", "property": "Bader charges", "method": {"name": "r²SCAN+rVV10, with Bader's analysis of the density", "program": "our DFT code", "known_error": "In our tests on over 100 crystals, our DFT code's and VASP's mean charges of an element differed by 0.01 e in the median, and by about 0.3 e at most, in perchlorates, where our DFT code's match a calculation with all the electrons."}, "notes": ["Sites are numbered by element in the order of the structure's list, and are given only where an element's atoms differ by 0.05 e or more.", "A Bader charge is not an oxidation state: in a salt it's usually smaller, and in an alloy it also counts how the atoms share the space.", "Our own script averages the atoms' charges, and gives any maximum of the density on a bond between two like atoms of a non-metal or metalloid to those atoms.", "The values leave out spin–orbit coupling.", "The remaining notes are on the crystal's structure and ground state.", "Without spin–orbit coupling, a narrow gap in r²SCAN+rVV10 of a compound of Sb, Te, Hg or Tl can be too wide as well as too narrow."], "caution": "The crystal's structure or ground state is in some doubt; see the notes after the results.", "structure": {"cell": {"a": 8.126, "b": 4.281, "c": 10.54, "beta": 101.04}, "sites": [["Na", "2e", 0.1313, 0.25, 0.1565], ["Mg", "2e", 0.8394, 0.25, 0.4256], ["As", "2e", 0.4315, 0.25, 0.8324], ["Te", "2e", 0.0138, 0.25, 0.6813], ["Te", "2e", 0.4943, 0.25, 0.3298], ["Te", "2e", 0.7103, 0.25, 1.0086]], "relaxed_in": "r²SCAN+rVV10", "starting_structure": "a calculated one from the Alexandria database"}, "values": {"mean_charges_e": {"Na": 0.84, "Mg": 1.6, "As": 0.25, "Te": -0.9}, "charges_of_unlike_sites_e": {"Te1": -1.53, "Te2": -0.65, "Te3": -0.51}, "mean_basin_volumes_Å3": {"Na": 10.2, "Mg": 7.6, "As": 21.6, "Te": 46.8}}, "ground_state": {"method": "r²SCAN+rVV10", "program": "our DFT code", "energy_above_hull_meV_per_atom": 57, "magnetic_order": "none"}, "notes_on_the_results": {"notes": ["The remaining notes are on the crystal's structure and ground state.", "The crystal's relaxation moved far from the starting structure."]}, "run_times": {"this_property": ["Our DFT code, r²SCAN+rVV10 single point with Bader charges (12 atoms, 100 k-points): 23 s on 16 vCPUs (Intel Xeon)."]}}